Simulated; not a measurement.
{"formula": "Mn2B", "space_group": "Fddd", "property": "magnetic moments under pressure", "method": {"name": "r²SCAN, from cells of slightly less and more volume with the shape and atoms relaxed, at 0 K", "program": "dft", "known_error": "In our tests of r²SCAN on three strongly magnetic metals, the net moment's fall with pressure was within 12% of the measured one in two of them, but three times too small in YFe₂, and in 29 crystals whose d ln m/d ln V was 1 or more, another meta-GGA found no magnetic order in half, and typically differed by a factor of two in the rest."}, "notes": ["r²SCAN can give V, Cr or Mn moments that are too large, or that the real metal lacks, and may then make it far too soft. In one test, on ten metals in which a third or more of the atoms were of those elements and had at least 1 μB, three bulk moduli were 24 to 43% below the measured ones, and the rest within 18%.", "The remaining notes are on the crystal's structure and ground state.", "r²SCAN can give a metal moments that are too large, or that the real one lacks, and can choose the wrong order."], "structure": {"origin_choice": 2, "cell": {"a": 4.151, "b": 7.273, "c": 14.563}, "sites": [["Mn", "16f", 0.125, 0.2936, 0.125], ["Mn", "16g", 0.125, 0.125, 0.5436], ["B", "16g", 0.125, 0.125, 0.0003]], "relaxed_in": "r²SCAN", "starting_structure": "a calculated one from the Open Quantum Materials Database"}, "values": {"log_moment_slope_with_log_volume": 1.73, "hydrostatic_bulk_modulus_GPa": 222}, "ground_state": {"method": "r²SCAN", "program": "dft", "energy_above_hull_meV_per_atom": 37, "magnetic_order": "antiferromagnetic"}, "notes_on_the_results": {"notes": ["With 2% less and more volume (steps of 0.02 in ln V), and the shape and atoms relaxed, in the same magnetic order, the pressure changes by +4.65 and −4.24 GPa, which is a bulk modulus of 222 GPa. Each 1% of volume changes a by 0.30%, b by 0.34% and c by 0.36%.", "The integral of the spin density's size, which is 1.21 μB per atom, changes by −3.53% when squeezed and by +3.40% when stretched, so d ln m/d ln V is 1.73."]}, "run_times": {"this_property": ["r²SCAN relaxation in a fixed cell, 6 runs (12 atoms, 768 k-points, spin-polarised): from 56 s (1 step) to 5.8 min (3 steps) on 16 vCPUs, summing to 17 min."]}}